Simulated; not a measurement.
{"step": "CH3CCHCCH* → CH2CCHCCH* + H*", "face": "Mo(321)", "about": "Part of a network of reactions for the thermal atomic layer deposition of Mo on itself. The slab was cut from the crystal at rev-vdW-DF2's lattice (a = 3.149 Å), and is 8.2 Å thick, with its lowest 45% of atoms held. It has narrow (110) terraces, between close-packed steps. In rev-vdW-DF2's tests of this slab with Cl, CO and an adatom, a finer k-mesh than the energies' moved an energy of adsorption by up to 0.02 eV (0.9%), a wider cell (where the site was the same) by 0.010 eV (0.5%), and more held layers by 0.007 eV (0.4%), where the percentages are of those energies' mean size.", "method": "Plane-wave PAW DFT in our DFT code. rev-vdW-DF2 made the structures and vibrations, from starts that learned potentials proposed, and r²SCAN+rVV10, optB88-vdW and RPBE are single points on those structures. optB88-vdW is close kin to rev-vdW-DF2, so their agreement shows little, and RPBE has no dispersion, so it binds large fragments too weakly. A star marks what is adsorbed. Each fragment is alone in its cell on a clean face, where a film that grows is crowded and rough. Energies are electronic, with no zero-point energy unless they say so. The slab is Mo66, with its lowest 30 atoms held, in a cell of 1.11 nm² by 25 Å, with a dipole correction. Its k-mesh is 2×2 shifted for structures and 3×3 for energies, which are extrapolated from a Gaussian smearing of 0.2 eV. Each energy had a search for lower electronic states. rev-vdW-DF2's also tested for a magnet, and the other methods have spin only where it found one. Wavenumbers are with the slab held still, so by the reduced mass the stretch of a bond to one of its atoms is too low, by up to about half where that atom is much the lighter. Reactants and products are each at their lowest found, and apart, from runs that aren't among those timed here. Atoms count as bonded within 1.22 times the sum of their covalent radii plus 0.1 Å, and hollows of different stacking aren't told apart.", "search": "The learned potential PET-MAD began 18 scans and 40 guesses with the bonds half made, and refined the lowest, which it also tried at 24 other places. Another learned potential climbed from 32 copies of the lowest tops. DFT tried 2 of the lowest paths, and a lower one may exist. Moves between sites and conformers are taken to be faster than the step. One calculator jumped between all these structures, which is the likely cause of any warning on its trajectory's energy.", "known_errors": ["Against 15 barriers of small molecules on Ru, Rh, Ir and NiAl, derived from measurements (three are those of functionals that match molecular beams, one of them RPBE), the mean absolute error was 0.41 eV (46% of the mean size) in rev-vdW-DF2, 0.50 (55%) in r²SCAN+rVV10, 0.35 (39%) in optB88-vdW and 0.16 (18%) in RPBE. On average rev-vdW-DF2 put the 7 from the gas 0.56 eV (77%) too low, the 5 splittings on the surface 0.29 eV (31%) too low and the 3 recombinations 0.28 eV (22%) too high. In rev-vdW-DF2, 29 differences between them of over 0.2 eV (0.87 on average) were 58% off, and 86% had the right sign. So rev-vdW-DF2 missed our pass mark (0.2 eV and 25%, with differences under 50% off and 85% right in sign). RPBE met it. Trends between faces are barely tested. No measured case had a halogen, a precursor or a large ligand, or was on Mo or a silicide.", "A random 162 steps were searched again on PET-MAD alone, about three times as hard and from another seed. In rev-vdW-DF2 its top was over 0.1 eV lower (about 14% of a typical barrier) in 24, and that much higher in 11. Only 10 of the lower ones were converged saddles that lead to the products, and those were at most 0.5 eV lower.", "As a test of the program alone, VASP made r²SCAN+rVV10 single points on the same structures for 1099 steps of smaller fragments without spin. Its barriers differed from our DFT code's by a mean 0.004 eV (0.6% of their mean size), and by at most 0.03."], "outcome": "The top is a saddle that was converged on DFT's forces, with a negative curvature along its mode. DFT relaxations from its two sides gave the structures before and after it. Those could stop at 0.05 eV/Å, so either may be a shelf and no true minimum.", "top_above_the_reactants_eV": {"rev-vdW-DF2": 0.44, "r²SCAN+rVV10": 0.44, "optB88-vdW": 0.5, "RPBE": 0.53, "range": "0.09 eV, 19% of their mean size (0.06 eV without RPBE)"}, "reaction_energy_eV": {"rev-vdW-DF2": -0.21, "r²SCAN+rVV10": -0.27, "optB88-vdW": -0.18, "RPBE": -0.12, "range": "0.15 eV, 77% of their mean size (0.09 eV without RPBE)", "signs": "agree"}, "rates": {"about": "By transition-state theory, at kT/h over the highest in free energy of the top and the two sides, with no tunnelling, diffusion or count of equivalent paths. Where two fragments meet, a constant is per site, and is to be multiplied by both coverages. The adsorbate's atoms vibrate harmonically on a rigid slab, with imaginary modes and those under 50 cm⁻¹ raised to that, which understates the entropy of what is loosely bound.", "°C": [200, 300, 400], "forward": {"rev-vdW-DF2_zero_point_change_to_the_top_eV": -0.13, "rev-vdW-DF2_prefactor_over_the_top_at_300_°C_per_s": "2.2e+12", "log10_rate_constant_per_s": {"rev-vdW-DF2": [9.0, 9.6, 10.1], "r²SCAN+rVV10": [9.0, 9.7, 10.1], "optB88-vdW": [8.3, 9.1, 9.6], "RPBE": [8.1, 8.9, 9.4], "range": [0.9, 0.8, 0.7], "range_without_RPBE": [0.7, 0.6, 0.5]}}, "backward": {"rev-vdW-DF2_zero_point_change_to_the_top_eV": 0.01, "rev-vdW-DF2_prefactor_over_the_top_at_300_°C_per_s": "5.7e+12", "log10_rate_constant_per_s": {"rev-vdW-DF2": [5.8, 7.0, 7.9], "r²SCAN+rVV10": [5.1, 6.5, 7.4], "optB88-vdW": [5.4, 6.7, 7.6], "RPBE": [5.7, 7.0, 7.8], "range": [0.7, 0.5, 0.5], "range_without_RPBE": [0.7, 0.5, 0.5]}}}, "in_rev-vdW-DF2": {"apart": {"CH3CCHCCH*": "C to 3 Mo; C to 4 Mo; C to 1 Mo; C to 2 Mo", "CH2CCHCCH*": "C to 3 Mo; C to 4 Mo; C to 1 Mo (×2); C to 2 Mo", "H*": "H to 2 Mo"}, "along_the_path": {"before": {"eV_against_the_top_on_the_structures_mesh": -0.42, "parting_C7–H8_Å": 1.11, "bonded": "C to 3 Mo; C to 4 Mo; C to 1 Mo; C to 2 Mo"}, "top": {"eV_against_the_top_on_the_structures_mesh": 0.0, "parting_C7–H8_Å": 1.52, "bonded": "C to 3 Mo; C to 4 Mo; C to 1 Mo (×2); C to 2 Mo; H to 1 Mo"}, "after": {"eV_against_the_top_on_the_structures_mesh": -0.52, "parting_C7–H8_Å": 2.37, "bonded": "C to 3 Mo; C to 4 Mo; C to 1 Mo (×2); C to 2 Mo; H to 2 Mo"}}, "at_the_top": {"bonds_to_the_slab_Å": {"C1–Mo(s)": [2.19, 2.23, 2.28], "C3–Mo(s)": [2.27, 2.31, 2.42, 2.55], "C4–Mo(s)": [2.37], "C6–Mo(s)": [2.13, 2.2], "C7–Mo(s)": [2.36], "H8–Mo(s)": [1.83]}, "own_bonds_Å": {"C1–C3": 1.46, "C3–C4": 1.45, "C4–C6": 1.41, "C6–C7": 1.43}, "bader_charge_e": -1.88, "bader_charges_e": {"C1": -0.69, "C3": -0.52, "C4": -0.1, "C6": -0.48, "C7": -0.09}, "work_function_eV": {"clean": 4.45, "with_it": 4.02}, "d_band_centre_of_the_bonded_atoms_when_clean_eV": -0.2, "largest_move_of_a_slab_atom_Å": 0.18, "wavenumbers_cm-1": "989i 130 217 246 315 323 362 397 410 453 478 528 574 738 778 908 937 998 1034 1058 1094 1165 1249 1390 1440 1638 2896 2962 2973 3043", "structure_Å": "C1 0.00 0.00 0.49; H2 -0.32 0.39 1.47; C3 0.40 -1.40 0.46; C4 0.33 -2.23 1.65; H5 0.07 -1.73 2.60; C6 0.43 -3.63 1.60; C7 0.90 -4.67 2.47; H8 1.69 -5.72 1.72; H9 1.72 -4.41 3.15; H10 0.19 -5.38 2.89; Mo(s) -1.10 -0.57 -1.43; Mo(s) -0.06 1.85 -0.69; Mo(s) 1.90 -0.07 -0.68; Mo(s) 0.95 -2.47 -1.47; Mo(s) -1.11 -3.25 0.07; Mo(s) 1.02 -5.08 0.14"}}, "run_times": ["a search for a fragment's poses with the learned potential PET-MAD (76 atoms): 472 s on 16 vCPUs (AMD EPYC).", "a search for a step's saddles with the learned potential PET-MAD (76 atoms): 274 s on 16 vCPUs (AMD EPYC).", "rev-vdW-DF2 search for a saddle and its ends in our DFT code, with the learned potential PET-MAD choosing the steps (76 atoms): 1,886 s on 16 vCPUs (Intel Xeon).", "rev-vdW-DF2 relaxation of a slab in our DFT code (66 atoms): 29 s on 16 vCPUs (AMD EPYC).", "rev-vdW-DF2 single point on a slab in our DFT code, with a search for lower electronic states, 3 runs (66 to 76 atoms): 16 to 587 s each on 16 vCPUs (AMD EPYC, Intel Xeon).", "r²SCAN+rVV10 single point on a slab in our DFT code, with a search for lower electronic states, 2 runs (66 to 76 atoms): 117 to 240 s each on 16 vCPUs (AMD EPYC).", "optB88-vdW single point on a slab in our DFT code, with a search for lower electronic states, 2 runs (66 to 76 atoms): 36 to 75 s each on 16 vCPUs (AMD EPYC).", "RPBE single point on a slab in our DFT code, with a search for lower electronic states, 2 runs (66 to 76 atoms): 34 to 48 s each on 16 vCPUs (AMD EPYC).", "searches for saddles and their ends with a learned potential, and not DFT (76 atoms): 25 s on one shared H100.", "rev-vdW-DF2 force constants of an adsorbate by finite differences in our DFT code, 2 runs (76 atoms): 473 to 580 s each on 16 vCPUs (AMD EPYC)."]}